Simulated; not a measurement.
{"formula": "Ni15PdGe4", "space_group": "P4/mmm", "property": "orbital make-up of the electronic states", "method": {"name": "r²SCAN, with Löwdin's projections of the states", "program": "our DFT code", "known_error": "In our tests on 61 crystals, our DFT code and VASP agreed within 0.05 eV on a centre and 1 point on a share nine times in ten, but another choice of orbitals often changes a share by 10 to 60% of itself, and typically moves a centre by 0.1 eV, or by 0.3 for an early metal's d and 0.7 for a metal's p."}, "notes": ["Our DFT code projects the states on free atoms' orbitals, made orthogonal by Löwdin's method, and our own script averages over energy, so counts and shares are approximate.", "A shell's centre is the mean energy of the middle 80% of its filled states, over all its element's atoms, and its marks are the means around their 10% and 90% points. Its count includes its share of the bonds, so a formally empty shell has one too.", "Energies are from the Fermi level, and states are counted down to −12 eV, or −17 for Ge 4s and Ge 4p. A shell may have gaps between its marks, so its centre is a mean and needn't be a level. Weight in a distant band can pull a mark far out, and the centre too.", "Densities of states are of both spins, and are converged to about 5%, except beside narrow peaks and in dips. Those at the Fermi level are averaged over about 0.1 eV, so beside a steep edge they take in its tail.", "The rest of the states lies in shells that aren't named, such as most elements' outer s, or in no orbital, as between the atoms. Most metals' empty p shells aren't projected on, so their neighbours' counts and shares take in part of that weight.", "The remaining notes are on the crystal's structure and ground state.", "r²SCAN can give a metal moments that are too large, or that the real one lacks, and can choose the wrong order."], "caution": "The crystal's structure or ground state is in some doubt; see the notes after the results.", "values": {"filled_shells": {"Ni 3d": {"electrons_per_atom": 8.9, "centre_eV": -2.06, "lower_mark_eV": -4.1, "upper_mark_eV": -0.7}, "Pd 4d": {"electrons_per_atom": 9.3, "centre_eV": -3.61, "lower_mark_eV": -5.3, "upper_mark_eV": -0.9}, "Ge 4s": {"electrons_per_atom": 1.5, "centre_eV": -9.89, "lower_mark_eV": -11.8, "upper_mark_eV": -3.6}, "Ge 4p": {"electrons_per_atom": 3.1, "centre_eV": -4.98, "lower_mark_eV": -7.3, "upper_mark_eV": -2.3}}, "states_at_the_fermi_level_per_eV_per_atom": 0.76, "mean_states_per_eV_per_atom_in_ranges_from_the_fermi_level": {"−1.5 to 0 eV": 1.9, "−0.3 to 0 eV": 0.93, "0 to 0.3 eV": 0.71, "0 to 1.5 eV": 0.49}, "shares_at_the_fermi_level_percent": {"Ni 3d": 86, "Pd 4d": 5, "Ge 4p": 3, "Ge 4s": 1, "the rest": 5}, "states_at_the_fermi_level_per_eV_per_atom_of_its_element": {"Ni 3d": 0.87, "Pd 4d": 0.7, "Ge 4s": 0.033, "Ge 4p": 0.13}}, "structure": {"cell": {"a": 3.556, "c": 17.69}, "sites": [["Ni", "1a", 0, 0, 0], ["Ni", "2e", 0, 0.5, 0.5], ["Ni", "2g", 0, 0, 0.203], ["Ni", "2g", 0, 0, 0.4008], ["Ni", "4i", 0, 0.5, 0.104], ["Ni", "4i", 0, 0.5, 0.3012], ["Pd", "1c", 0.5, 0.5, 0], ["Ge", "2h", 0.5, 0.5, 0.2013], ["Ge", "2h", 0.5, 0.5, 0.4008]], "relaxed_in": "r²SCAN", "starting_structure": "a calculated one from the Alexandria database"}, "ground_state": {"method": "r²SCAN", "program": "our DFT code", "energy_above_hull_meV_per_atom": 47, "magnetic_order": "ferromagnetic", "kind_of_order_is_decided_in_this_method": false}, "notes_on_the_results": {"notes": ["Within 1.5 eV of the Fermi level the density of states, per eV and atom and averaged over about 0.1 eV, is highest (3.08) at −1.30 eV. It stays above half of that from −1.78 to −0.68 eV, which reaches beyond those 1.5 eV. Within 1.5 eV of the Fermi level it is lowest (0.32) at the upper end of that range.", "The remaining notes are on the crystal's structure and ground state.", "The magnetic order is undecided, since the lowest states are too close to rank with confidence."]}, "run_times": {"this_property": ["Our DFT code, r²SCAN single point with density of states (20 atoms, 300 k-points, 1,296-point k-mesh for the density of states, spin-polarised): 3.8 min on 16 vCPUs (Intel Xeon)."]}}